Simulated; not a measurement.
{"material": "amorphous Si₃₄Ge₃₃Se₃₃", "family": "infrared chalcogenide glasses", "design": {"base": "Se", "second": "Ge", "second_percent": 33, "third": "Si", "third_percent": 34, "fourth": null, "fourth_percent": 0}, "nominal_atomic_percent": {"Ge": 33.0, "Se": 33.0, "Si": 34.0}, "method": "One cell of this glass, which learned potentials quenched from the melt and DFT then relaxed. One cell's values scatter about the glass's. The melts were cooled under a load, which was chosen to bring six trial glasses near their measured densities. So fast a quench leaves more disorder than a real glass has, and the composition may really crystallise or unmix. VASP then calculated the cells in r²SCAN+rVV10 at one k-point, without spin. A cell counts as relaxed if no force is over 0.15 eV/Å. A learned potential proposes how the ions follow a strain or a field, and directions in which it slides are pinned. That can leave one cell's modulus a fifth too high. The moduli are Voigt's averages, an upper bound. Neighbours are counted within 0.4 Å of the sum of their covalent radii but not across four-membered rings, and their means are over the atoms. The mean bond length averages each kind of bond's median. The formation energy is from the elements' crystals and molecules, whose runs had their own cutoff and k-meshes, with no correction. The electrons' responses are plain r²SCAN's. The spectrum is of independent electrons on a finer mesh, with the empty bands raised by HSE06's shift. Tauc's line is fitted where α is 100,000 to 400,000 per cm. The index is at 1550 nm, from that spectrum alone. The index leaves out the defects' absorption, below the Tauc gap or under 0.25 eV in r²SCAN. A nearly gapless cell's index can be a fifth from the others'.", "check_against_measurements": {"summary": "Against measurements on chalcogenide films and glasses, this method's mean error, and its root-mean-square error in a change, were: density 3% low and 4% (32 cases, and 1 with no value); Young's modulus 14% low and 20% (32 cases); index 7% high and 11% (18 cases); dielectric constant κ 4% high and 24% (8 cases, and 2 with no value); Tauc gap 22% low and 29% (27 cases). Over amorphous materials of all sorts, they were 1% high and 2% for 50 bond lengths, and 1% high and 13% for 53 coordination numbers. Between like materials the Tauc gap did no better than predicting no change. There were too few cases to judge dielectric constant κ. No formation energy or thermal conductivity was compared.", "properties": {"density": {"bar": "met", "least_change_taken_as_resolved": "10%"}, "Young's modulus": {"bar": "missed, with an error in a change of 20%, against a bar of 13% and 44% for predicting no change", "least_change_taken_as_resolved": "22%"}, "refractive index": {"bar": "missed, with an error in a change of 11%, against a bar of 3.5% and 22% for predicting no change", "least_change_taken_as_resolved": "13%"}, "mean bond length": {"bar": "missed, with an error in a change of 2.7% among films, against a bar of 2% and 22% for predicting no change", "least_change_taken_as_resolved": "4%"}, "mean coordination number": {"bar": "missed, with an error in a change of 13% (15% among films), against a bar of 10% and 69% for predicting no change", "least_change_taken_as_resolved": "17%"}}, "failed": {"Tauc gap, between like materials": "an error in a change of 29%, against a bar of 9% and 24% for predicting no change"}}, "atoms_in_the_cell": {"Ge": 33, "Se": 33, "Si": 34}, "density_g_per_cm3": 3.986, "youngs_modulus_gpa": 49.05, "mean_coordination": 3.32, "mean_bond_length_angstrom": 2.401, "formation_energy_ev_per_atom": -0.043, "static_dielectric_constant": 12.98, "refractive_index": 3.412, "tauc_gap_ev": 1.142, "bulk_modulus_gpa": 33.079, "shear_modulus_gpa": 19.575, "electronic_dielectric_constant": 10.255, "hse06_gap_between_levels_at_gamma_ev": 1.021, "failures": [], "structure_from_the_learned_potential": {"cubic_cell_side_angstrom": 13.567, "positions_angstrom": {"Ge": [[10.872, 9.775, 11.555], [7.769, 9.122, 4.833], [1.018, 0.494, 5.068], [11.657, 5.646, 7.768], [9.736, 6.316, 6.437], [1.923, 2.348, 10.355], [9.82, 13.243, 10.275], [10.07, 8.494, 5.349], [1.958, 10.322, 3.47], [2.32, 8.158, 11.462], [1.483, 6.988, 5.585], [7.896, 11.268, 3.517], [7.012, 7.479, 3.21], [12.823, 11.124, 12.076], [6.274, 8.532, 13.119], [9.511, 9.589, 7.528], [0.267, 9.094, 4.728], [7.051, 9.113, 7.297], [12.926, 6.463, 2.386], [9.048, 10.102, 1.597], [4.142, 9.105, 10.059], [0.108, 3.731, 11.868], [0.273, 7.012, 7.77], [11.799, 8.38, 3.593], [11.153, 6.418, 9.993], [1.619, 3.227, 0.19], [10.961, 8.805, 9.374], [0.25, 10.542, 6.691], [9.289, 5.604, 11.276], [13.217, 9.247, 8.669], [4.096, 12.777, 7.071], [4.35, 4.976, 11.583], [0.978, 10.077, 10.594]], "Se": [[3.723, 8.866, 4.22], [7.254, 3.501, 13.465], [3.047, 5.019, 9.465], [3.622, 9.149, 7.652], [5.84, 5.648, 6.439], [5.813, 3.802, 3.165], [4.26, 7.688, 0.542], [13.3, 7.391, 13.033], [8.549, 2.68, 6.103], [11.64, 3.392, 13.385], [1.689, 10.104, 1.12], [7.626, 0.69, 10.877], [3.719, 1.45, 7.916], [3.572, 2.61, 12.479], [6.166, 4.007, 10.124], [3.04, 3.659, 5.216], [4.789, 12.925, 4.806], [6.456, 8.031, 10.712], [2.258, 4.815, 1.91], [1.017, 0.022, 10.526], [4.63, 12.31, 12.397], [10.723, 12.094, 3.99], [9.526, 12.116, 7.516], [5.889, 12.281, 8.589], [2.969, 0.237, 1.941], [7.337, 0.747, 2.377], [13.123, 12.973, 6.744], [0.535, 3.1, 7.941], [8.841, 11.022, 11.357], [11.831, 13.384, 12.374], [5.53, 10.874, 2.069], [11.098, 2.273, 9.714], [13.256, 5.33, 4.674]], "Si": [[0.057, 2.007, 3.428], [2.671, 12.659, 3.911], [7.585, 6.714, 7.582], [9.6, 6.514, 13.526], [8.381, 11.68, 13.541], [13.158, 10.985, 0.878], [10.71, 1.964, 5.896], [6.166, 10.97, 13.418], [1.443, 6.593, 9.827], [7.665, 2.987, 2.094], [10.862, 0.216, 2.321], [9.006, 4.646, 4.917], [2.43, 11.117, 7.574], [2.044, 2.096, 6.526], [12.722, 13.286, 0.971], [6.863, 5.407, 4.4], [7.319, 5.915, 9.879], [5.067, 8.598, 2.463], [13.202, 6.001, 11.188], [10.071, 3.322, 11.553], [0.932, 1.2, 1.429], [10.952, 5.198, 1.36], [9.794, 3.836, 2.862], [10.875, 13.169, 6.023], [2.264, 11.894, 9.762], [11.16, 8.215, 13.343], [4.504, 11.488, 10.261], [8.085, 7.91, 1.081], [1.295, 3.939, 3.783], [11.813, 3.241, 7.65], [8.59, 1.833, 12.583], [8.983, 0.257, 0.824], [11.279, 2.16, 3.585], [11.371, 9.633, 1.628]]}}, "structure_relaxed_by_dft": {"cubic_cell_side_angstrom": 13.54, "positions_angstrom": {"Ge": [[10.86, 9.699, 11.526], [7.63, 9.131, 4.883], [1.006, 0.534, 5.087], [11.63, 5.637, 7.723], [9.705, 6.312, 6.388], [2.004, 2.407, 10.33], [9.865, 13.129, 10.222], [9.977, 8.532, 5.317], [1.937, 10.38, 3.478], [2.298, 8.047, 11.504], [1.545, 6.94, 5.495], [7.794, 11.285, 3.589], [6.957, 7.458, 3.222], [12.806, 11.047, 12.06], [6.287, 8.51, 13.08], [9.478, 9.536, 7.54], [0.272, 9.044, 4.706], [7.005, 9.065, 7.397], [12.888, 6.389, 2.392], [9.011, 10.101, 1.666], [4.11, 9.057, 10.09], [0.06, 3.612, 11.771], [0.289, 6.992, 7.691], [11.746, 8.3, 3.605], [11.15, 6.366, 9.965], [1.578, 3.213, 0.135], [10.993, 8.757, 9.334], [0.241, 10.535, 6.674], [9.267, 5.626, 11.288], [13.249, 9.22, 8.652], [4.082, 12.772, 7.031], [4.398, 5.023, 11.491], [1.014, 10.034, 10.591]], "Se": [[3.754, 8.965, 4.273], [7.241, 3.49, 13.397], [3.227, 5.15, 9.288], [3.556, 9.103, 7.673], [5.781, 5.628, 6.444], [5.77, 3.748, 3.183], [4.209, 7.729, 0.514], [13.294, 7.321, 12.995], [8.481, 2.67, 6.124], [11.568, 3.37, 13.418], [1.699, 10.202, 1.103], [7.646, 0.601, 10.834], [3.716, 1.46, 7.94], [3.604, 2.655, 12.455], [6.219, 3.932, 10.107], [3.069, 3.604, 5.184], [4.782, 12.997, 4.777], [6.495, 8.053, 10.634], [2.198, 4.817, 1.872], [1.163, 0.068, 10.609], [4.619, 12.242, 12.363], [10.802, 12.051, 3.978], [9.39, 12.098, 7.456], [5.892, 12.229, 8.527], [2.974, 0.352, 1.938], [7.268, 0.744, 2.296], [13.074, 12.967, 6.812], [0.54, 3.229, 7.889], [8.825, 10.956, 11.325], [11.917, 13.372, 12.282], [5.513, 10.864, 2.088], [11.064, 2.275, 9.709], [13.223, 5.278, 4.701]], "Si": [[0.034, 2.008, 3.422], [2.657, 12.719, 3.901], [7.584, 6.683, 7.562], [9.581, 6.509, 0.004], [8.39, 11.643, 13.51], [13.097, 10.964, 0.896], [10.643, 1.954, 5.905], [6.178, 10.941, 13.4], [1.488, 6.56, 9.749], [7.63, 2.979, 2.069], [10.829, 0.221, 2.332], [8.942, 4.628, 4.911], [2.419, 11.112, 7.554], [2.039, 2.117, 6.547], [12.668, 13.265, 0.939], [6.799, 5.386, 4.403], [7.329, 5.872, 9.839], [5.014, 8.582, 2.465], [13.222, 5.907, 11.121], [10.044, 3.344, 11.545], [0.9, 1.206, 1.412], [10.904, 5.184, 1.408], [9.729, 3.824, 2.872], [10.848, 13.133, 6.027], [2.284, 11.87, 9.747], [11.156, 8.175, 13.319], [4.52, 11.44, 10.224], [8.056, 7.901, 1.116], [1.302, 3.925, 3.768], [11.786, 3.233, 7.631], [8.575, 1.804, 12.518], [8.961, 0.255, 0.807], [11.228, 2.162, 3.611], [11.345, 9.587, 1.653]]}}, "run_times": ["melt and quench on a learned NEP in LAMMPS, and an anneal on PET-MAD-S 1.6, 6 runs (100 atoms): 849 to 1,333 s each on 4 vCPUs (AMD EPYC, Intel Xeon).", "r²SCAN+rVV10 relaxation in VASP, 6 runs (100 atoms): 274 to 587 s each on 16 vCPUs (AMD EPYC, Intel Xeon).", "r²SCAN response to a field in VASP, 4 runs (100 atoms): 1,047 to 2,305 s each on 16 vCPUs (AMD EPYC, Intel Xeon).", "r²SCAN+rVV10 force constants in VASP, 4 runs (100 atoms): 359 to 502 s each on 16 vCPUs (AMD EPYC, Intel Xeon).", "r²SCAN+rVV10 elastic constants in VASP, 6 runs (100 atoms): 547 to 1,816 s each on 16 vCPUs (AMD EPYC, Intel Xeon).", "HSE06 levels in VASP, 4 runs (100 atoms): 118 to 174 s each on 16 vCPUs (AMD EPYC).", "r²SCAN optical spectrum in VASP, 4 runs (100 atoms): 306 to 926 s each on 16 vCPUs (AMD EPYC, Intel Xeon)."]}